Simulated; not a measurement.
{"material": "amorphous Dy₀.₇Mg₀.₃O₁.₃₅ on GaN", "family": "amorphous insulators on GaN and silicon carbide", "design": {"channel": "GaN", "host": "Dy", "guest": "Mg", "share": 0.3, "nitrogen": 0}, "what": "one periodic stack of amorphous Dy₀.₇Mg₀.₃O₁.₃₅ and GaN(0001), with two interfaces", "formula": "Dy32Ga120Mg14H18N120O71", "method": "Quenched from the melt with the learned potential PET-MAD, and partly relaxed in r²SCAN (our DFT code) with the channel's inner planes held. The barriers use this stack's line-up, HSE06 edges for the channel, and dielectric-dependent PBE0 edges for the vibrating glass. The channel is two mirrored halves, whose backs are capped with hydrogen and face each other across a gap.", "check_against_measurements": {"summary": "Barriers for holes were compared with 18 photoemission values from three groups, mostly of simple oxides on GaN. A change of insulator within one group's values was 0.63 eV off, against 1.03 eV for predicting no change, but among the metal oxides alone it was hardly better than predicting no change. Barriers for electrons failed the same check (1.6 eV off, no better than no change), and oxynitrides, the interface's own dipole and the other properties are unchecked.", "properties": {"barrier for holes": {"bar": "missed, with an error in a change of 0.63 eV, where 0.5 was allowed and predicting no change gives 1.03", "least_change_taken_as_resolved": "0.65 eV"}}, "failed": {"barrier for electrons": "an error in a change of 1.63 eV, against a bar of 0.50 and 1.60 for predicting no change"}}, "known_limit": "Against 12 measured cases on GaN and SiC, ten of this method's conduction edges were within about 0.8 eV, as often high as low. MgO's was about 3 eV too low, and that of an oxide of Al and Ti 1.5 eV too high. So a change in the barrier for electrons between insulators was no better than predicting none. Where our DFT code holds a lanthanide's 4f shell in the core, it uses pslibrary's PAW files with an added f projector. That projector was set by agreement with VASP, so a repeat in VASP isn't wholly independent.", "caveats": ["The learned potential treated Dy as Y. DFT has Dy with its 4f shell in the core, so the edges leave out any 4f levels.", "By our own rule, a cell is partly crystallised if its cations' strongest Bragg peak is over half a perfect crystal's. Glassy ones have 0.15 to 0.4 of it, and some lie between.", "The hybrid's gaps of these glasses can miss those of real films by about 2 eV either way. Silica's is 9.9 eV against a measured 8.9 (Afanas'ev and Stesmans, 2000), and MgO's barriers on GaN are 2.3 eV for holes and 0.1 for electrons, against a measured 1.2 and 2.8 (Supardan and colleagues, 2019)."], "quench_ps": 13.8, "partly_crystallised": false, "strongest_bragg_peak_of_the_cations": 0.298, "barriers_ev": {"electrons": 1.025, "holes": 1.399}, "r2scan_gap_at_one_k_point_ev": 2.412, "largest_force_left_ev_angstrom": 0.104, "structure_from_learned_potential": {"lattice_angstrom": [[9.567, 5.524, 0.0], [-9.567, 5.524, 0.0], [0.0, 0.0, 45.868]], "sites_fractional": [["Ga", 0.9986, 0.4977, 0.6096], ["Ga", 0.1677, 0.8373, 0.6105], ["Ga", 0.0023, 0.0035, 0.6114], ["Ga", 0.1685, 0.3335, 0.6135], ["Ga", 0.3391, 0.6667, 0.6114], ["Ga", 0.3327, 0.1678, 0.6121], ["Ga", 0.5008, 0.5006, 0.614], ["Ga", 0.6694, 0.838, 0.6125], ["Ga", 0.4972, 0.9995, 0.6103], ["Ga", 0.6636, 0.3332, 0.6111], ["Ga", 0.8346, 0.6674, 0.6124], ["Ga", 0.8318, 0.1729, 0.6108], ["N", 0.1702, 0.6684, 0.5984], ["N", 0.3326, 0.0023, 0.5969], ["N", 0.1676, 0.1684, 0.5975], ["N", 0.3356, 0.4995, 0.5983], ["N", 0.5023, 0.8343, 0.5977], ["N", 0.4988, 0.3357, 0.5981], ["N", 0.6672, 0.6684, 0.5992], ["N", 0.8344, 0.0039, 0.5982], ["N", 0.6632, 0.1677, 0.5968], ["N", 0.8314, 0.5003, 0.5975], ["N", 0.9986, 0.834, 0.5978], ["N", 0.0035, 0.3338, 0.5974], ["Ga", 0.1677, 0.6671, 0.5552], ["Ga", 0.3334, 0.0008, 0.5547], ["Ga", 0.167, 0.1672, 0.5553], ["Ga", 0.3337, 0.4993, 0.5556], ["Ga", 0.5005, 0.8334, 0.555], ["Ga", 0.4995, 0.3338, 0.5554], ["Ga", 0.6662, 0.6665, 0.5559], ["Ga", 0.8333, 0.0003, 0.5554], ["Ga", 0.6663, 0.1671, 0.5547], ["Ga", 0.8327, 0.5002, 0.5549], ["Ga", 0.9995, 0.8334, 0.5551], ["Ga", 0.0011, 0.3329, 0.555], ["N", 0.0, 0.5, 0.5411], ["N", 0.1667, 0.8333, 0.5411], ["N", 0.0, 0.0, 0.5411], ["N", 0.1667, 0.3333, 0.5411], ["N", 0.3333, 0.6667, 0.5411], ["N", 0.3333, 0.1667, 0.5411], ["N", 0.5, 0.5, 0.5411], ["N", 0.6667, 0.8333, 0.5411], ["N", 0.5, 0.0, 0.5411], ["N", 0.6667, 0.3333, 0.5411], ["N", 0.8333, 0.6667, 0.5411], ["N", 0.8333, 0.1667, 0.5411], ["Ga", 0.0, 0.5, 0.4985], ["Ga", 0.1667, 0.8333, 0.4985], ["Ga", 0.0, 0.0, 0.4985], ["Ga", 0.1667, 0.3333, 0.4985], ["Ga", 0.3333, 0.6667, 0.4985], ["Ga", 0.3333, 0.1667, 0.4985], ["Ga", 0.5, 0.5, 0.4985], ["Ga", 0.6667, 0.8333, 0.4985], ["Ga", 0.5, 0.0, 0.4985], ["Ga", 0.6667, 0.3333, 0.4985], ["Ga", 0.8333, 0.6667, 0.4985], ["Ga", 0.8333, 0.1667, 0.4985], ["N", 0.1667, 0.6667, 0.4845], ["N", 0.3333, 1.0, 0.4845], ["N", 0.1667, 0.1667, 0.4845], ["N", 0.3333, 0.5, 0.4845], ["N", 0.5, 0.8333, 0.4845], ["N", 0.5, 0.3333, 0.4845], ["N", 0.6667, 0.6667, 0.4845], ["N", 0.8333, 1.0, 0.4845], ["N", 0.6667, 0.1667, 0.4845], ["N", 0.8333, 0.5, 0.4845], ["N", 0.0, 0.8333, 0.4845], ["N", 1.0, 0.3333, 0.4845], ["Ga", 0.1667, 0.6667, 0.4418], ["Ga", 0.3333, 1.0, 0.4418], ["Ga", 0.1667, 0.1667, 0.4418], ["Ga", 0.3333, 0.5, 0.4418], ["Ga", 0.5, 0.8333, 0.4418], ["Ga", 0.5, 0.3333, 0.4418], ["Ga", 0.6667, 0.6667, 0.4418], ["Ga", 0.8333, 1.0, 0.4418], ["Ga", 0.6667, 0.1667, 0.4418], ["Ga", 0.8333, 0.5, 0.4418], ["Ga", 0.0, 0.8333, 0.4418], ["Ga", 1.0, 0.3333, 0.4418], ["N", 0.0, 0.5, 0.4279], ["N", 0.1667, 0.8333, 0.4279], ["N", 0.0, 0.0, 0.4279], ["N", 0.1667, 0.3333, 0.4279], ["N", 0.3333, 0.6667, 0.4279], ["N", 0.3333, 0.1667, 0.4279], ["N", 0.5, 0.5, 0.4279], ["N", 0.6667, 0.8333, 0.4279], ["N", 0.5, 0.0, 0.4279], ["N", 0.6667, 0.3333, 0.4279], ["N", 0.8333, 0.6667, 0.4279], ["N", 0.8333, 0.1667, 0.4279], ["Ga", 0.0, 0.5, 0.3852], ["Ga", 0.1667, 0.8333, 0.3852], ["Ga", 0.0, 0.0, 0.3852], ["Ga", 0.1667, 0.3333, 0.3852], ["Ga", 0.3333, 0.6667, 0.3852], ["Ga", 0.3333, 0.1667, 0.3852], ["Ga", 0.5, 0.5, 0.3852], ["Ga", 0.6667, 0.8333, 0.3852], ["Ga", 0.5, 0.0, 0.3852], ["Ga", 0.6667, 0.3333, 0.3852], ["Ga", 0.8333, 0.6667, 0.3852], ["Ga", 0.8333, 0.1667, 0.3852], ["N", 0.1667, 0.6667, 0.3713], ["N", 0.3333, 1.0, 0.3713], ["N", 0.1667, 0.1667, 0.3713], ["N", 0.3333, 0.5, 0.3713], ["N", 0.5, 0.8333, 0.3713], ["N", 0.5, 0.3333, 0.3713], ["N", 0.6667, 0.6667, 0.3713], ["N", 0.8333, 1.0, 0.3713], ["N", 0.6667, 0.1667, 0.3713], ["N", 0.8333, 0.5, 0.3713], ["N", 0.0, 0.8333, 0.3713], ["N", 1.0, 0.3333, 0.3713], ["H", 0.3333, 1.0, 0.349], ["H", 0.1667, 0.1667, 0.349], ["H", 0.3333, 0.5, 0.349], ["H", 0.5, 0.8333, 0.349], ["H", 0.6667, 0.6667, 0.349], ["H", 0.6667, 0.1667, 0.349], ["H", 0.8333, 0.5, 0.349], ["H", 0.0, 0.8333, 0.349], ["H", 1.0, 0.3333, 0.349], ["Ga", 0.0015, 0.5, 0.0002], ["Ga", 0.1671, 0.8327, 0.9996], ["Ga", 0.9984, 0.0002, 0.9988], ["Ga", 0.1626, 0.3303, 0.9967], ["Ga", 0.3306, 0.6652, 0.9989], ["Ga", 0.3277, 0.1586, 0.998], ["Ga", 0.4983, 0.5035, 0.9996], ["Ga", 0.6647, 0.8332, 0.9988], ["Ga", 0.4993, 0.0029, 0.0023], ["Ga", 0.6643, 0.3327, 0.0075], ["Ga", 0.8367, 0.6712, 0.9994], ["Ga", 0.8368, 0.1677, 0.9993], ["N", 0.1658, 0.6664, 0.0143], ["N", 0.3314, 0.0001, 0.0151], ["N", 0.1651, 0.1672, 0.0129], ["N", 0.329, 0.4971, 0.0128], ["N", 0.4981, 0.8314, 0.0139], ["N", 0.4954, 0.3317, 0.0128], ["N", 0.6662, 0.6673, 0.0137], ["N", 0.8314, 0.9993, 0.0135], ["N", 0.6711, 0.1693, 0.015], ["N", 0.8327, 0.5011, 0.0139], ["N", 0.0018, 0.8355, 0.0139], ["N", 0.0008, 0.332, 0.0138], ["Ga", 0.1675, 0.6674, 0.0564], ["Ga", 0.3324, 0.0001, 0.0568], ["Ga", 0.166, 0.167, 0.0556], ["Ga", 0.3317, 0.4993, 0.0558], ["Ga", 0.4998, 0.832, 0.0563], ["Ga", 0.4969, 0.3328, 0.0569], ["Ga", 0.6669, 0.6673, 0.0562], ["Ga", 0.8333, 0.9995, 0.0561], ["Ga", 0.6678, 0.1653, 0.0578], ["Ga", 0.8354, 0.5022, 0.0572], ["Ga", 0.0009, 0.8343, 0.0562], ["Ga", 0.0008, 0.3329, 0.0562], ["N", 0.0, 0.5, 0.0706], ["N", 0.1667, 0.8333, 0.0706], ["N", 0.0, 0.0, 0.0706], ["N", 0.1667, 0.3333, 0.0706], ["N", 0.3333, 0.6667, 0.0706], ["N", 0.3333, 0.1667, 0.0706], ["N", 0.5, 0.5, 0.0706], ["N", 0.6667, 0.8333, 0.0706], ["N", 0.5, 0.0, 0.0706], ["N", 0.6667, 0.3333, 0.0706], ["N", 0.8333, 0.6667, 0.0706], ["N", 0.8333, 0.1667, 0.0706], ["Ga", 0.0, 0.5, 0.1132], ["Ga", 0.1667, 0.8333, 0.1132], ["Ga", 0.0, 0.0, 0.1132], ["Ga", 0.1667, 0.3333, 0.1132], ["Ga", 0.3333, 0.6667, 0.1132], ["Ga", 0.3333, 0.1667, 0.1132], ["Ga", 0.5, 0.5, 0.1132], ["Ga", 0.6667, 0.8333, 0.1132], ["Ga", 0.5, 0.0, 0.1132], ["Ga", 0.6667, 0.3333, 0.1132], ["Ga", 0.8333, 0.6667, 0.1132], ["Ga", 0.8333, 0.1667, 0.1132], ["N", 0.1667, 0.6667, 0.1272], ["N", 0.3333, 1.0, 0.1272], ["N", 0.1667, 0.1667, 0.1272], ["N", 0.3333, 0.5, 0.1272], ["N", 0.5, 0.8333, 0.1272], ["N", 0.5, 0.3333, 0.1272], ["N", 0.6667, 0.6667, 0.1272], ["N", 0.8333, 1.0, 0.1272], ["N", 0.6667, 0.1667, 0.1272], ["N", 0.8333, 0.5, 0.1272], ["N", 0.0, 0.8333, 0.1272], ["N", 1.0, 0.3333, 0.1272], ["Ga", 0.1667, 0.6667, 0.1699], ["Ga", 0.3333, 1.0, 0.1699], ["Ga", 0.1667, 0.1667, 0.1699], ["Ga", 0.3333, 0.5, 0.1699], ["Ga", 0.5, 0.8333, 0.1699], ["Ga", 0.5, 0.3333, 0.1699], ["Ga", 0.6667, 0.6667, 0.1699], ["Ga", 0.8333, 1.0, 0.1699], ["Ga", 0.6667, 0.1667, 0.1699], ["Ga", 0.8333, 0.5, 0.1699], ["Ga", 0.0, 0.8333, 0.1699], ["Ga", 1.0, 0.3333, 0.1699], ["N", 0.0, 0.5, 0.1838], ["N", 0.1667, 0.8333, 0.1838], ["N", 0.0, 0.0, 0.1838], ["N", 0.1667, 0.3333, 0.1838], ["N", 0.3333, 0.6667, 0.1838], ["N", 0.3333, 0.1667, 0.1838], ["N", 0.5, 0.5, 0.1838], ["N", 0.6667, 0.8333, 0.1838], ["N", 0.5, 0.0, 0.1838], ["N", 0.6667, 0.3333, 0.1838], ["N", 0.8333, 0.6667, 0.1838], ["N", 0.8333, 0.1667, 0.1838], ["Ga", 0.0, 0.5, 0.2265], ["Ga", 0.1667, 0.8333, 0.2265], ["Ga", 0.0, 0.0, 0.2265], ["Ga", 0.1667, 0.3333, 0.2265], ["Ga", 0.3333, 0.6667, 0.2265], ["Ga", 0.3333, 0.1667, 0.2265], ["Ga", 0.5, 0.5, 0.2265], ["Ga", 0.6667, 0.8333, 0.2265], ["Ga", 0.5, 0.0, 0.2265], ["Ga", 0.6667, 0.3333, 0.2265], ["Ga", 0.8333, 0.6667, 0.2265], ["Ga", 0.8333, 0.1667, 0.2265], ["N", 0.1667, 0.6667, 0.2404], ["N", 0.3333, 1.0, 0.2404], ["N", 0.1667, 0.1667, 0.2404], ["N", 0.3333, 0.5, 0.2404], ["N", 0.5, 0.8333, 0.2404], ["N", 0.5, 0.3333, 0.2404], ["N", 0.6667, 0.6667, 0.2404], ["N", 0.8333, 1.0, 0.2404], ["N", 0.6667, 0.1667, 0.2404], ["N", 0.8333, 0.5, 0.2404], ["N", 0.0, 0.8333, 0.2404], ["N", 1.0, 0.3333, 0.2404], ["H", 0.3333, 1.0, 0.2627], ["H", 0.1667, 0.1667, 0.2627], ["H", 0.3333, 0.5, 0.2627], ["H", 0.5, 0.8333, 0.2627], ["H", 0.6667, 0.6667, 0.2627], ["H", 0.6667, 0.1667, 0.2627], ["H", 0.8333, 0.5, 0.2627], ["H", 0.0, 0.8333, 0.2627], ["H", 1.0, 0.3333, 0.2627], ["O", 0.1567, 0.0499, 0.8422], ["O", 0.6379, 0.3482, 0.932], ["O", 0.3322, 0.1649, 0.6523], ["Dy", 0.9673, 0.0222, 0.7422], ["Dy", 0.627, 0.299, 0.8042], ["Dy", 0.8276, 0.3436, 0.9341], ["O", 0.7465, 0.4376, 0.8706], ["O", 0.1721, 0.133, 0.7636], ["Dy", 0.6532, 0.1645, 0.7364], ["O", 0.9911, 0.4985, 0.6494], ["O", 0.4194, 0.8356, 0.8425], ["O", 0.5946, 0.0936, 0.7847], ["Dy", 0.3346, 0.1341, 0.7358], ["Dy", 0.908, 0.3141, 0.8637], ["O", 0.4523, 0.3711, 0.8879], ["O", 0.7952, 0.5187, 0.7935], ["O", 0.652, 0.3276, 0.652], ["Dy", 0.7695, 0.7202, 0.7987], ["Mg", 0.5709, 0.7854, 0.8336], ["O", 0.3248, 0.6671, 0.9583], ["O", 0.5554, 0.2942, 0.757], ["Mg", 0.6732, 0.53, 0.942], ["O", 0.4954, 0.8769, 0.9164], ["O", 0.5711, 0.5756, 0.7655], ["Dy", 0.3271, 0.4821, 0.6846], ["O", 0.5034, 0.16, 0.7004], ["O", 0.9119, 0.9413, 0.9046], ["Dy", 0.253, 0.2619, 0.8618], ["Dy", 0.0136, 0.8462, 0.6812], ["Dy", 0.1205, 0.9585, 0.7943], ["O", 0.1851, 0.3309, 0.6533], ["O", 0.0093, 0.0123, 0.652], ["O", 0.3181, 0.8386, 0.6997], ["Mg", 0.653, 0.0066, 0.9442], ["O", 0.187, 0.8422, 0.9599], ["O", 0.1552, 0.3284, 0.9552], ["Dy", 0.4952, 0.6789, 0.9249], ["Dy", 0.6777, 0.6805, 0.6815], ["Dy", 0.1673, 0.6585, 0.6711], ["O", 0.2733, 0.443, 0.8358], ["O", 0.306, 0.1479, 0.9584], ["O", 0.9854, 0.9925, 0.9584], ["Dy", 0.9291, 0.9654, 0.8571], ["Mg", 0.1741, 0.1677, 0.6746], ["Dy", 0.9848, 0.1495, 0.922], ["O", 0.0273, 0.5288, 0.7631], ["O", 0.4885, 0.1077, 0.871], ["O", 0.0525, 0.5447, 0.8441], ["O", 0.7341, 0.9746, 0.8454], ["Mg", 0.3347, 0.0052, 0.674], ["O", 0.1837, 0.0252, 0.7014], ["O", 0.8379, 0.6752, 0.96], ["O", 0.8123, 0.1853, 0.6501], ["Mg", 0.3573, 0.8543, 0.9464], ["Mg", 0.6387, 0.155, 0.6688], ["O", 0.997, 0.4864, 0.9611], ["O", 0.1375, 0.8267, 0.892], ["Dy", 0.5882, 0.9825, 0.8772], ["O", 0.6197, 0.843, 0.7899], ["O", 0.5148, 0.7016, 0.8741], ["O", 0.3827, 0.3406, 0.7085], ["O", 0.4852, 0.9933, 0.6504], ["Mg", 0.1565, 0.5061, 0.9376], ["Mg", 0.9608, 0.4922, 0.8049], ["O", 0.0348, 0.1869, 0.7068], ["Dy", 0.0134, 0.3548, 0.7326], ["Mg", 0.4891, 0.3148, 0.674], ["Dy", 0.9583, 0.6278, 0.8737], ["Dy", 0.8292, 0.4758, 0.678], ["O", 0.2126, 0.853, 0.816], ["O", 0.5088, 0.0202, 0.9635], ["O", 0.2861, 0.9406, 0.7606], ["O", 0.8286, 0.3573, 0.7185], ["Dy", 0.4063, 0.8847, 0.7942], ["Mg", 0.5447, 0.4445, 0.7349], ["Mg", 0.5264, 0.7192, 0.7537], ["O", 0.0222, 0.2038, 0.8694], ["O", 0.3506, 0.6619, 0.6526], ["O", 0.6661, 0.8419, 0.958], ["Dy", 0.2814, 0.5995, 0.8643], ["O", 0.287, 0.509, 0.9065], ["O", 0.8394, 0.6668, 0.6536], ["O", 0.5772, 0.6144, 0.8247], ["O", 0.6767, 0.8493, 0.6534], ["O", 0.8307, 0.1658, 0.9585], ["O", 0.852, 0.8749, 0.7046], ["O", 0.6817, 0.6582, 0.9124], ["O", 0.8656, 0.1484, 0.7554], ["Dy", 0.1362, 0.964, 0.9313], ["O", 0.0101, 0.6638, 0.7054], ["O", 0.9982, 0.4638, 0.9019], ["O", 0.443, 0.303, 0.8213], ["O", 0.9447, 0.7925, 0.7629], ["O", 0.6734, 0.0395, 0.7011], ["Dy", 0.411, 0.4525, 0.8008], ["O", 0.4999, 0.5096, 0.9591], ["Dy", 0.7804, 0.0679, 0.7996], ["Dy", 0.8622, 0.5743, 0.7465], ["Dy", 0.3431, 0.3274, 0.9331], ["Mg", 0.5754, 0.2886, 0.8908], ["O", 0.1706, 0.8432, 0.6509], ["Dy", 0.6272, 0.5722, 0.869], ["Mg", 0.816, 0.8193, 0.9386], ["O", 0.9149, 0.9604, 0.8024], ["O", 0.3548, 0.7109, 0.7654], ["O", 0.8303, 0.2877, 0.8175], ["O", 0.8522, 0.7334, 0.8478], ["O", 0.7058, 0.5312, 0.7095], ["O", 0.5091, 0.4989, 0.6553], ["Dy", 0.504, 0.848, 0.682], ["Dy", 0.2775, 0.9489, 0.8575], ["O", 0.1832, 0.5323, 0.7087], ["Dy", 0.8583, 0.055, 0.6763], ["Dy", 0.205, 0.7273, 0.7392], ["O", 0.5122, 0.681, 0.7089], ["O", 0.1866, 0.1589, 0.9064], ["O", 0.7736, 0.1619, 0.9015]]}, "structure_after_r2scan": {"lattice_angstrom": [[9.567, 5.524, 0.0], [-9.567, 5.524, 0.0], [0.0, 0.0, 45.868]], "sites_fractional": [["Ga", 0.9977, 0.4964, 0.6099], ["Ga", 0.1669, 0.836, 0.6108], ["Ga", 0.0016, 0.0022, 0.6117], ["Ga", 0.1677, 0.3318, 0.6136], ["Ga", 0.3382, 0.6651, 0.6116], ["Ga", 0.332, 0.1664, 0.6121], ["Ga", 0.5, 0.4993, 0.6141], ["Ga", 0.6689, 0.837, 0.6127], ["Ga", 0.4965, 0.9982, 0.6105], ["Ga", 0.6628, 0.3318, 0.6111], ["Ga", 0.8339, 0.6662, 0.6126], ["Ga", 0.8312, 0.1717, 0.6111], ["N", 0.1694, 0.6673, 0.5985], ["N", 0.3319, 0.0009, 0.597], ["N", 0.1669, 0.1669, 0.5977], ["N", 0.3348, 0.4982, 0.5984], ["N", 0.5017, 0.8331, 0.5978], ["N", 0.4983, 0.3347, 0.5981], ["N", 0.6667, 0.6675, 0.5993], ["N", 0.8342, 0.0031, 0.5984], ["N", 0.6627, 0.1665, 0.5969], ["N", 0.8308, 0.4993, 0.5976], ["N", 0.9981, 0.8329, 0.598], ["N", 0.0027, 0.3327, 0.5975], ["Ga", 0.1676, 0.6671, 0.5554], ["Ga", 0.3333, 0.0007, 0.5549], ["Ga", 0.1669, 0.1671, 0.5554], ["Ga", 0.3336, 0.4991, 0.5557], ["Ga", 0.5005, 0.8332, 0.5552], ["Ga", 0.4994, 0.3337, 0.5555], ["Ga", 0.6663, 0.6664, 0.5561], ["Ga", 0.8334, 0.0004, 0.5556], ["Ga", 0.6662, 0.1668, 0.5548], ["Ga", 0.8325, 0.5, 0.5551], ["Ga", 0.9994, 0.8333, 0.5553], ["Ga", 0.0011, 0.3328, 0.5552], ["N", 0.0, 0.5, 0.5411], ["N", 0.1667, 0.8333, 0.5411], ["N", 0.0, 0.0, 0.5411], ["N", 0.1667, 0.3333, 0.5411], ["N", 0.3333, 0.6667, 0.5411], ["N", 0.3333, 0.1667, 0.5411], ["N", 0.5, 0.5, 0.5411], ["N", 0.6667, 0.8333, 0.5411], ["N", 0.5, 0.0, 0.5411], ["N", 0.6667, 0.3333, 0.5411], ["N", 0.8333, 0.6667, 0.5411], ["N", 0.8333, 0.1667, 0.5411], ["Ga", 0.0, 0.5, 0.4985], ["Ga", 0.1667, 0.8333, 0.4985], ["Ga", 0.0, 0.0, 0.4985], ["Ga", 0.1667, 0.3333, 0.4985], ["Ga", 0.3333, 0.6667, 0.4985], ["Ga", 0.3333, 0.1667, 0.4985], ["Ga", 0.5, 0.5, 0.4985], ["Ga", 0.6667, 0.8333, 0.4985], ["Ga", 0.5, 0.0, 0.4985], ["Ga", 0.6667, 0.3333, 0.4985], ["Ga", 0.8333, 0.6667, 0.4985], ["Ga", 0.8333, 0.1667, 0.4985], ["N", 0.1667, 0.6667, 0.4845], ["N", 0.3333, 1.0, 0.4845], ["N", 0.1667, 0.1667, 0.4845], ["N", 0.3333, 0.5, 0.4845], ["N", 0.5, 0.8333, 0.4845], ["N", 0.5, 0.3333, 0.4845], ["N", 0.6667, 0.6667, 0.4845], ["N", 0.8333, 1.0, 0.4845], ["N", 0.6667, 0.1667, 0.4845], ["N", 0.8333, 0.5, 0.4845], ["N", 0.0, 0.8333, 0.4845], ["N", 1.0, 0.3333, 0.4845], ["Ga", 0.1667, 0.6667, 0.4418], ["Ga", 0.3333, 1.0, 0.4418], ["Ga", 0.1667, 0.1667, 0.4418], ["Ga", 0.3333, 0.5, 0.4418], ["Ga", 0.5, 0.8333, 0.4418], ["Ga", 0.5, 0.3333, 0.4418], ["Ga", 0.6667, 0.6667, 0.4418], ["Ga", 0.8333, 1.0, 0.4418], ["Ga", 0.6667, 0.1667, 0.4418], ["Ga", 0.8333, 0.5, 0.4418], ["Ga", 0.0, 0.8333, 0.4418], ["Ga", 1.0, 0.3333, 0.4418], ["N", 0.0, 0.5, 0.4279], ["N", 0.1667, 0.8333, 0.4279], ["N", 0.0, 0.0, 0.4279], ["N", 0.1667, 0.3333, 0.4279], ["N", 0.3333, 0.6667, 0.4279], ["N", 0.3333, 0.1667, 0.4279], ["N", 0.5, 0.5, 0.4279], ["N", 0.6667, 0.8333, 0.4279], ["N", 0.5, 0.0, 0.4279], ["N", 0.6667, 0.3333, 0.4279], ["N", 0.8333, 0.6667, 0.4279], ["N", 0.8333, 0.1667, 0.4279], ["Ga", 0.0, 0.5, 0.3852], ["Ga", 0.1667, 0.8333, 0.3852], ["Ga", 0.0, 0.0, 0.3852], ["Ga", 0.1667, 0.3333, 0.3852], ["Ga", 0.3333, 0.6667, 0.3852], ["Ga", 0.3333, 0.1667, 0.3852], ["Ga", 0.5, 0.5, 0.3852], ["Ga", 0.6667, 0.8333, 0.3852], ["Ga", 0.5, 0.0, 0.3852], ["Ga", 0.6667, 0.3333, 0.3852], ["Ga", 0.8333, 0.6667, 0.3852], ["Ga", 0.8333, 0.1667, 0.3852], ["N", 0.1667, 0.6667, 0.3713], ["N", 0.3333, 1.0, 0.3713], ["N", 0.1667, 0.1667, 0.3713], ["N", 0.3333, 0.5, 0.3713], ["N", 0.5, 0.8333, 0.3713], ["N", 0.5, 0.3333, 0.3713], ["N", 0.6667, 0.6667, 0.3713], ["N", 0.8333, 1.0, 0.3713], ["N", 0.6667, 0.1667, 0.3713], ["N", 0.8333, 0.5, 0.3713], ["N", 0.0, 0.8333, 0.3713], ["N", 1.0, 0.3333, 0.3713], ["H", 0.3333, 1.0, 0.349], ["H", 0.1667, 0.1667, 0.349], ["H", 0.3333, 0.5, 0.349], ["H", 0.5, 0.8333, 0.349], ["H", 0.6667, 0.6667, 0.349], ["H", 0.6667, 0.1667, 0.349], ["H", 0.8333, 0.5, 0.349], ["H", 0.0, 0.8333, 0.349], ["H", 1.0, 0.3333, 0.349], ["Ga", 0.0023, 0.5007, 0.0002], ["Ga", 0.1678, 0.8335, 0.9995], ["Ga", 0.9993, 0.0005, 0.9986], ["Ga", 0.163, 0.3302, 0.9968], ["Ga", 0.3318, 0.666, 0.9991], ["Ga", 0.3283, 0.1594, 0.9978], ["Ga", 0.4992, 0.5044, 0.9994], ["Ga", 0.6656, 0.834, 0.9986], ["Ga", 0.4998, 0.0035, 0.0022], ["Ga", 0.6648, 0.333, 0.0071], ["Ga", 0.8374, 0.6715, 0.9996], ["Ga", 0.8378, 0.1683, 0.9991], ["N", 0.1669, 0.6672, 0.0142], ["N", 0.3322, 0.0011, 0.0149], ["N", 0.1657, 0.1673, 0.0128], ["N", 0.3297, 0.4976, 0.0128], ["N", 0.4994, 0.8323, 0.0139], ["N", 0.4959, 0.3323, 0.0127], ["N", 0.667, 0.6683, 0.0136], ["N", 0.8325, 0.9999, 0.0133], ["N", 0.6719, 0.1697, 0.0148], ["N", 0.8336, 0.5015, 0.0139], ["N", 0.0027, 0.8363, 0.0138], ["N", 0.0016, 0.3325, 0.0138], ["Ga", 0.1675, 0.6675, 0.0563], ["Ga", 0.3324, 0.0002, 0.0567], ["Ga", 0.166, 0.167, 0.0555], ["Ga", 0.3316, 0.4993, 0.0557], ["Ga", 0.4999, 0.8322, 0.0562], ["Ga", 0.4969, 0.3329, 0.0567], ["Ga", 0.6668, 0.6675, 0.0561], ["Ga", 0.8334, 0.9996, 0.0559], ["Ga", 0.668, 0.1656, 0.0575], ["Ga", 0.8354, 0.5022, 0.0571], ["Ga", 0.0011, 0.8346, 0.0561], ["Ga", 0.0009, 0.3329, 0.0561], ["N", 0.0, 0.5, 0.0706], ["N", 0.1667, 0.8333, 0.0706], ["N", 0.0, 0.0, 0.0706], ["N", 0.1667, 0.3333, 0.0706], ["N", 0.3333, 0.6667, 0.0706], ["N", 0.3333, 0.1667, 0.0706], ["N", 0.5, 0.5, 0.0706], ["N", 0.6667, 0.8333, 0.0706], ["N", 0.5, 0.0, 0.0706], ["N", 0.6667, 0.3333, 0.0706], ["N", 0.8333, 0.6667, 0.0706], ["N", 0.8333, 0.1667, 0.0706], ["Ga", 0.0, 0.5, 0.1132], ["Ga", 0.1667, 0.8333, 0.1132], ["Ga", 0.0, 0.0, 0.1132], ["Ga", 0.1667, 0.3333, 0.1132], ["Ga", 0.3333, 0.6667, 0.1132], ["Ga", 0.3333, 0.1667, 0.1132], ["Ga", 0.5, 0.5, 0.1132], ["Ga", 0.6667, 0.8333, 0.1132], ["Ga", 0.5, 0.0, 0.1132], ["Ga", 0.6667, 0.3333, 0.1132], ["Ga", 0.8333, 0.6667, 0.1132], ["Ga", 0.8333, 0.1667, 0.1132], ["N", 0.1667, 0.6667, 0.1272], ["N", 0.3333, 1.0, 0.1272], ["N", 0.1667, 0.1667, 0.1272], ["N", 0.3333, 0.5, 0.1272], ["N", 0.5, 0.8333, 0.1272], ["N", 0.5, 0.3333, 0.1272], ["N", 0.6667, 0.6667, 0.1272], ["N", 0.8333, 1.0, 0.1272], ["N", 0.6667, 0.1667, 0.1272], ["N", 0.8333, 0.5, 0.1272], ["N", 0.0, 0.8333, 0.1272], ["N", 1.0, 0.3333, 0.1272], ["Ga", 0.1667, 0.6667, 0.1699], ["Ga", 0.3333, 1.0, 0.1699], ["Ga", 0.1667, 0.1667, 0.1699], ["Ga", 0.3333, 0.5, 0.1699], ["Ga", 0.5, 0.8333, 0.1699], ["Ga", 0.5, 0.3333, 0.1699], ["Ga", 0.6667, 0.6667, 0.1699], ["Ga", 0.8333, 1.0, 0.1699], ["Ga", 0.6667, 0.1667, 0.1699], ["Ga", 0.8333, 0.5, 0.1699], ["Ga", 0.0, 0.8333, 0.1699], ["Ga", 1.0, 0.3333, 0.1699], ["N", 0.0, 0.5, 0.1838], ["N", 0.1667, 0.8333, 0.1838], ["N", 0.0, 0.0, 0.1838], ["N", 0.1667, 0.3333, 0.1838], ["N", 0.3333, 0.6667, 0.1838], ["N", 0.3333, 0.1667, 0.1838], ["N", 0.5, 0.5, 0.1838], ["N", 0.6667, 0.8333, 0.1838], ["N", 0.5, 0.0, 0.1838], ["N", 0.6667, 0.3333, 0.1838], ["N", 0.8333, 0.6667, 0.1838], ["N", 0.8333, 0.1667, 0.1838], ["Ga", 0.0, 0.5, 0.2265], ["Ga", 0.1667, 0.8333, 0.2265], ["Ga", 0.0, 0.0, 0.2265], ["Ga", 0.1667, 0.3333, 0.2265], ["Ga", 0.3333, 0.6667, 0.2265], ["Ga", 0.3333, 0.1667, 0.2265], ["Ga", 0.5, 0.5, 0.2265], ["Ga", 0.6667, 0.8333, 0.2265], ["Ga", 0.5, 0.0, 0.2265], ["Ga", 0.6667, 0.3333, 0.2265], ["Ga", 0.8333, 0.6667, 0.2265], ["Ga", 0.8333, 0.1667, 0.2265], ["N", 0.1667, 0.6667, 0.2404], ["N", 0.3333, 1.0, 0.2404], ["N", 0.1667, 0.1667, 0.2404], ["N", 0.3333, 0.5, 0.2404], ["N", 0.5, 0.8333, 0.2404], ["N", 0.5, 0.3333, 0.2404], ["N", 0.6667, 0.6667, 0.2404], ["N", 0.8333, 1.0, 0.2404], ["N", 0.6667, 0.1667, 0.2404], ["N", 0.8333, 0.5, 0.2404], ["N", 0.0, 0.8333, 0.2404], ["N", 1.0, 0.3333, 0.2404], ["H", 0.3333, 1.0, 0.2627], ["H", 0.1667, 0.1667, 0.2627], ["H", 0.3333, 0.5, 0.2627], ["H", 0.5, 0.8333, 0.2627], ["H", 0.6667, 0.6667, 0.2627], ["H", 0.6667, 0.1667, 0.2627], ["H", 0.8333, 0.5, 0.2627], ["H", 0.0, 0.8333, 0.2627], ["H", 1.0, 0.3333, 0.2627], ["O", 0.1581, 0.0475, 0.8417], ["O", 0.6421, 0.3484, 0.9321], ["O", 0.3313, 0.1632, 0.6522], ["Dy", 0.9637, 0.0207, 0.7429], ["Dy", 0.6247, 0.297, 0.804], ["Dy", 0.8317, 0.3439, 0.9336], ["O", 0.7482, 0.4393, 0.871], ["O", 0.1707, 0.1294, 0.7632], ["Dy", 0.6505, 0.1621, 0.7367], ["O", 0.9893, 0.4958, 0.6496], ["O", 0.4186, 0.8351, 0.8428], ["O", 0.5931, 0.0917, 0.7851], ["Dy", 0.3335, 0.1311, 0.7358], ["Dy", 0.9109, 0.3131, 0.8636], ["O", 0.454, 0.371, 0.8881], ["O", 0.7931, 0.5172, 0.7937], ["O", 0.6505, 0.3253, 0.652], ["Dy", 0.7715, 0.7187, 0.7989], ["Mg", 0.5701, 0.7838, 0.8339], ["O", 0.3276, 0.6675, 0.9585], ["O", 0.5556, 0.293, 0.757], ["Mg", 0.674, 0.5296, 0.9418], ["O", 0.4959, 0.8769, 0.9161], ["O", 0.5712, 0.5747, 0.7656], ["Dy", 0.3252, 0.4798, 0.6848], ["O", 0.5032, 0.1585, 0.7006], ["O", 0.9153, 0.9405, 0.9044], ["Dy", 0.2556, 0.2604, 0.8614], ["Dy", 0.0116, 0.8436, 0.6818], ["Dy", 0.1197, 0.9558, 0.7939], ["O", 0.1834, 0.3285, 0.6534], ["O", 0.0066, 0.0088, 0.6523], ["O", 0.3163, 0.8362, 0.7001], ["Mg", 0.6539, 0.0073, 0.9438], ["O", 0.1879, 0.8432, 0.9599], ["O", 0.1556, 0.3268, 0.9554], ["Dy", 0.4976, 0.6796, 0.9246], ["Dy", 0.6755, 0.6784, 0.6818], ["Dy", 0.1657, 0.656, 0.6716], ["O", 0.2765, 0.4456, 0.8367], ["O", 0.3056, 0.149, 0.9581], ["O", 0.9876, 0.9926, 0.9581], ["Dy", 0.932, 0.9652, 0.8568], ["Mg", 0.1729, 0.1651, 0.6747], ["Dy", 0.9854, 0.1482, 0.9216], ["O", 0.0233, 0.5244, 0.7629], ["O", 0.4914, 0.1085, 0.8703], ["O", 0.0511, 0.5413, 0.8438], ["O", 0.736, 0.9716, 0.8456], ["Mg", 0.3332, 0.003, 0.6742], ["O", 0.1849, 0.0227, 0.7012], ["O", 0.8374, 0.6747, 0.9602], ["O", 0.8099, 0.1814, 0.6503], ["Mg", 0.3572, 0.8531, 0.9462], ["Mg", 0.637, 0.1526, 0.6693], ["O", 0.9993, 0.4859, 0.9611], ["O", 0.1411, 0.8257, 0.8916], ["Dy", 0.5894, 0.9826, 0.8769], ["O", 0.6162, 0.8422, 0.79], ["O", 0.5136, 0.6999, 0.8743], ["O", 0.3802, 0.338, 0.7085], ["O", 0.4842, 0.991, 0.6505], ["Mg", 0.1596, 0.5055, 0.9382], ["Mg", 0.9576, 0.4887, 0.8048], ["O", 0.0322, 0.1828, 0.7074], ["Dy", 0.01, 0.3519, 0.7326], ["Mg", 0.4873, 0.3124, 0.6741], ["Dy", 0.9603, 0.6273, 0.873], ["Dy", 0.8273, 0.4738, 0.6781], ["O", 0.2112, 0.8487, 0.8156], ["O", 0.5089, 0.0184, 0.9634], ["O", 0.2891, 0.9392, 0.7605], ["O", 0.8257, 0.3533, 0.7183], ["Dy", 0.4058, 0.8814, 0.7941], ["Mg", 0.5417, 0.442, 0.735], ["Mg", 0.525, 0.7169, 0.7536], ["O", 0.0244, 0.202, 0.869], ["O", 0.349, 0.6597, 0.6527], ["O", 0.667, 0.8422, 0.9577], ["Dy", 0.2809, 0.5987, 0.8653], ["O", 0.2888, 0.5066, 0.9071], ["O", 0.8381, 0.6645, 0.6538], ["O", 0.5788, 0.6145, 0.8248], ["O", 0.6755, 0.8473, 0.6536], ["O", 0.8324, 0.166, 0.9583], ["O", 0.8496, 0.8715, 0.7052], ["O", 0.684, 0.6585, 0.9122], ["O", 0.8634, 0.1474, 0.7558], ["Dy", 0.1379, 0.9654, 0.9309], ["O", 0.0075, 0.6604, 0.7057], ["O", 0.0008, 0.4628, 0.9012], ["O", 0.4425, 0.3034, 0.8215], ["O", 0.9473, 0.7897, 0.7631], ["O", 0.6712, 0.0361, 0.7016], ["Dy", 0.4122, 0.4547, 0.8013], ["O", 0.5009, 0.5099, 0.959], ["Dy", 0.7776, 0.0662, 0.7999], ["Dy", 0.8588, 0.5712, 0.7466], ["Dy", 0.3423, 0.3291, 0.9327], ["Mg", 0.5773, 0.2887, 0.8909], ["O", 0.1682, 0.8406, 0.6512], ["Dy", 0.629, 0.5709, 0.869], ["Mg", 0.8175, 0.819, 0.9385], ["O", 0.9144, 0.9585, 0.8016], ["O", 0.3516, 0.7062, 0.7653], ["O", 0.8274, 0.285, 0.8178], ["O", 0.8541, 0.7326, 0.8472], ["O", 0.7027, 0.5285, 0.7095], ["O", 0.5077, 0.4973, 0.6553], ["Dy", 0.5021, 0.8454, 0.6823], ["Dy", 0.2796, 0.9471, 0.8569], ["O", 0.1804, 0.5294, 0.7088], ["Dy", 0.8563, 0.0517, 0.677], ["Dy", 0.2016, 0.7253, 0.7395], ["O", 0.5093, 0.6779, 0.7089], ["O", 0.1881, 0.1592, 0.9058], ["O", 0.7765, 0.1602, 0.9013]]}, "definitions": "The barrier for holes is the channel's valence edge less the insulator's, and that for electrons is the insulator's conduction edge less the channel's. By our own rule, the glass's valence edge passes over one filled level for every 20 anions, which in oxides usually puts it 0.2 to 0.7 eV under the highest, and with nitrogen can put it further. Its conduction edge passes over up to as many empty levels that are spread over fewer than ten atoms.", "run_times": ["r²SCAN and HSE06 on the channel's crystal in our DFT code (4 atoms): 11 s on 16 vCPUs (Intel Xeon).", "melt, quench and vibrations of the glass with PET-MAD, 6 runs (101 atoms): 882 to 2,712 s each on 4 vCPUs (AMD EPYC, Intel Xeon).", "r²SCAN relaxation of the glass in our DFT code, 6 runs (101 atoms): 106 to 504 s each on 16 vCPUs (AMD EPYC, Intel Xeon).", "levels of the glass in our DFT code, once with HSE06 and twice with dielectric-dependent PBE0, 6 runs (101 atoms): 203 to 520 s each on 16 vCPUs (AMD EPYC, Intel Xeon).", "melt and quench of the insulator on the channel with PET-MAD, 10 runs (285 atoms): 888 to 1,859 s each on 16 vCPUs (AMD EPYC, Intel Xeon).", "r²SCAN relaxation of the stack in our DFT code, 10 runs (375 atoms): 327 to 2,000 s each on 16 vCPUs (AMD EPYC, Intel Xeon)."]}